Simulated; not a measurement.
{"film": "amorphous Ga–Zn oxide (Ga:Zn = 1:5)", "defect": "an oxygen vacancy", "method": "Plane-wave PAW DFT in VASP 6.6.1, with the potentials In_d, Ga_d_GW, Zn, O and H, at 450 eV, in a periodic amorphous cell of about 72 metal atoms, made self-consistent at the one k-point (¼, ¼, ¼). Each run begins with a rough one in PBEsol, which in a charged cell gives a BRMIX warning, as it starts from neutral atoms. Every run is a single point at a structure that r²SCAN relaxed in our DFT code, in a cell that a learned potential had quenched. A defect's structure is a minimum from a search about one site. It needn't be the lowest there, nor its charge the stable one. The cell has one defect for about 100 O, and a uniform background cancels any charge. Its O are matched to the perfect film's by the least movement, which also names any vacant site, and a distance from the defect is from the nearest of that site and its H. r²SCAN and LAK are meta-GGAs, and HSE06 is a screened hybrid. A hyperfine coupling, as ESR or ENDOR sees it, is between the cell's one unpaired electron and a nucleus, with the atoms at rest, scalar relativity and no spin–orbit coupling. It has an isotropic (Fermi contact) part and a dipolar one, and its principal values include both. The core's polarisation is included for O, and left out for the metals. The nuclear g-factors are 5.586 for ¹H, −0.758 for ¹⁷O, 1.231 for ¹¹⁵In, 1.344 for ⁶⁹Ga and 0.350 for ⁶⁷Zn, from PySCF's table. An atom's spin is that within its own sphere, so the atoms' spins add up to less than one, and H's small sphere holds only about 37% of a neutral H atom's. The spread is the share of the atoms over which the spin lies, by the participation ratio of their spins' sizes. The pattern's standard deviation is that in field of all the ESR lines together, resolved splittings included, from the couplings of all the cell's In, Ga and H, taken as those isotopes, over all directions, at a g of 2 and in a much greater field. It isn't one line's width, and where one nucleus gives most of it, ESR may see separate lines. In, Ga and Zn count as bonded to O within 2.65, 2.35 and 2.5 Å, and to H within 2.45, 2.2 and 2.25, and H to O within 1.3.", "film's_making": "The film is modelled by 7 cubic, periodic and stoichiometric cells of 150 atoms, with no surface and no hydrogen of their own. A learned potential cooled each from a melt, at 30 K/ps from 1,900 to 700 K, at no pressure. Most compositions were cooled more slowly, but those like this one then tend to crystallise. 1 more of this film's cells was dropped for beginning to crystallise. r²SCAN relaxed the cells to zero pressure, though a cube keeps a shear stress of about 1 GPa, and aged them: it put a vacancy (neutral, and +2) or a proton at each O, or a hydride beside each metal atom, relaxed, undid that and relaxed again, and kept any form that was over 0.04 eV lower with no O–O or metal–metal bond. A wider search can still find lower ones. A sputtered or ALD film isn't made so, and its structure may differ.", "known_errors": "Such a form is almost never the stable one, and many sites have none. Of about 2,100, 99% lay over the mean of the two neighbouring charges in HSE06, and a neutral H atom by 1.7 to 3.2 eV. In eight small radicals in r²SCAN, each element's largest principal values were on average within 3% of those of PySCF with all electrons. In another, whose spin lies in a p orbital of O, r²SCAN's isotropic part there was 50% too large, and HSE06's 4%. At a Zn with spin in its d shell, the core's term that is left out can exceed the isotropic coupling. In six defects' cells in r²SCAN, four k-points moved the largest isotropic coupling by at most 3%, though in three the gap closed, so a larger cell, which wasn't tried, might not hold the electron so. LAK's and HSE06's values are at r²SCAN's structure, and would differ at their own. No second code has repeated a film.", "lab_check": "Against the largest principal values at ten nuclei, of interstitial Zn in ZnSe, H in CaF₂, muonium in MgO and the radicals ZnH, GaO and InO, HSE06's median miss was 5%, with eight within 30%, which passes our bars of 15% and three quarters. r²SCAN's was 5%, and LAK's 6%. But the only Ga and In among them, in GaO and InO, were 46 and 68% too small in HSE06, 30 and 44% in r²SCAN, and 10 and 12% in LAK. We found no measured coupling of a vacancy, or in a film.", "series": "Hyperfine couplings: oxygen vacancies in amorphous Ga–Zn oxide (Ga:Zn = 1:5)", "cell": {"name": "cell 4, site 130", "atoms_with_no_defect": "Ga12 Zn60 O78", "side_Å": 12.46, "film's_density_g/cm³": 5.27}, "charge": "+1", "metals_about_the_vacant_site_in_the_perfect_film": "GaZn3", "atoms_within_4_Å_of_the_defect_or_described_below,_by_their_numbers_in_this_cell,_xyz_in_Å": "the vacant site: 0.00 0.00 0.00; Ga 6: -0.96 -1.33 0.59; Zn 18: 0.41 -0.38 -1.83; O 81: 0.61 -1.68 1.49; Zn 52: 2.30 -0.88 0.40; O 106: 2.30 0.27 -1.22; Zn 70: -0.39 2.59 0.60; O 100: 0.42 1.26 -2.80; O 131: -0.26 -2.00 -2.39; O 114: -2.21 -1.10 1.97; O 134: -2.19 2.30 -0.02; Ga 8: 1.73 2.07 -1.75; O 82: -0.43 2.03 2.46; O 109: 1.29 2.96 -0.23; O 119: -1.91 -2.84 0.09; O 74: 2.73 -0.29 2.17; O 87: 2.20 -2.79 -0.43; Ga 11: 1.56 -1.42 3.16; Zn 17: -3.68 -0.07 1.40; Zn 12: -1.16 -1.94 -4.11", "electrons": "one more than O²⁻, OH⁻, H⁻ and H₂ need", "spin's_spread": {"r²SCAN": 0.041, "LAK": 0.042, "HSE06": 0.035}, "atom_with_the_most_spin_in_its_sphere": {"r²SCAN": "Ga 6", "LAK": "Ga 6", "HSE06": "Ga 6"}, "nuclei,_which_are_any_H_and_the_atoms_with_the_most_spin_or_contact_density": [{"nucleus": "⁶⁹Ga of atom 6", "neighbours": "O at 1.84, 1.85 and 1.87 Å; nearest metal Zn at 2.91 Å", "from_the_defect_Å": 1.74, "in_the_perfect_film": "O at 1.83, 1.84, 1.85 and 1.86 Å; nearest metal Zn at 2.84 Å", "moved_from_there_Å": 0.32, "spin_in_s,_p_and_d": {"r²SCAN": "0.105 0.111 0.005", "LAK": "0.108 0.108 0.003", "HSE06": "0.111 0.116 0.007"}, "isotropic_coupling_MHz": {"r²SCAN": 2019, "LAK": 2098, "HSE06": 2111}, "principal_values_MHz": {"r²SCAN": [1949, 1951, 2158], "LAK": [2024, 2025, 2244], "HSE06": [2037, 2038, 2258]}}, {"nucleus": "¹⁷O of atom 131", "neighbours_(and_how_many_O_each_metal_has)": "Zn at 1.83 Å (3 O), Zn at 1.93 Å (4 O), Zn at 1.94 Å (4 O)", "from_the_defect_Å": 3.13, "in_the_perfect_film": "Zn at 1.84 Å (4 O), Zn at 1.92 Å (4 O), Zn at 1.92 Å (4 O)", "moved_from_there_Å": 0.09, "spin_in_s,_p_and_d": {"r²SCAN": "0.005 0.077 0.000", "LAK": "0.006 0.079 0.000", "HSE06": "0.006 0.070 0.000"}, "isotropic_coupling_MHz": {"r²SCAN": -46.4, "LAK": -50.6, "HSE06": -44.3}, "principal_values_MHz": {"r²SCAN": [-31.2, -31.5, -76.5], "LAK": [-36.1, -36.7, -79.2], "HSE06": [-30.2, -30.4, -72.2]}}, {"nucleus": "¹⁷O of atom 81", "neighbours_(and_how_many_O_each_metal_has)": "Ga at 1.84 Å (3 O), Ga at 1.93 Å (5 O), Zn at 2.10 Å (4 O), Zn at 2.17 Å (4 O)", "from_the_defect_Å": 2.33, "in_the_perfect_film": "Ga at 1.83 Å (4 O), Ga at 1.85 Å (4 O), Zn at 2.02 Å (3 O)", "moved_from_there_Å": 0.56, "spin_in_s,_p_and_d": {"r²SCAN": "0.007 0.067 0.000", "LAK": "0.007 0.069 0.000", "HSE06": "0.007 0.065 0.000"}, "isotropic_coupling_MHz": {"r²SCAN": -58.2, "LAK": -62.0, "HSE06": -61.2}, "principal_values_MHz": {"r²SCAN": [-44.8, -45.1, -84.8], "LAK": [-49.2, -49.2, -87.6], "HSE06": [-47.6, -48.1, -88.0]}}, {"nucleus": "⁶⁷Zn of atom 18", "neighbours": "O at 1.83, 1.91 and 2.09 Å; nearest metal Ga at 2.79 Å", "from_the_defect_Å": 1.91, "in_the_perfect_film": "O at 1.84, 1.88, 1.96 and 2.46 Å; nearest metal Ga at 2.85 Å", "moved_from_there_Å": 0.25, "spin_in_s,_p_and_d": {"r²SCAN": "0.007 0.025 0.022", "LAK": "0.005 0.024 0.023", "HSE06": "0.009 0.027 0.019"}, "isotropic_coupling_MHz": {"r²SCAN": 27.2, "LAK": 18.5, "HSE06": 32.9}, "principal_values_MHz": {"r²SCAN": [17.5, 24.8, 39.3], "LAK": [8.5, 15.7, 31.3], "HSE06": [23.7, 29.7, 45.3]}}, {"nucleus": "⁶⁷Zn of atom 12", "neighbours": "O at 1.94, 1.95, 2.00 and 2.08 Å; nearest metal Ga at 2.84 Å", "from_the_defect_Å": 4.69, "in_the_perfect_film": "O at 1.92, 1.95, 2.00 and 2.08 Å; nearest metal Ga at 2.82 Å", "moved_from_there_Å": 0.04, "spin_in_s,_p_and_d": {"r²SCAN": "0.002 0.002 0.003", "LAK": "0.002 0.001 0.002", "HSE06": "0.001 0.001 0.001"}, "isotropic_coupling_MHz": {"r²SCAN": 7.1, "LAK": 6.7, "HSE06": 5.9}, "principal_values_MHz": {"r²SCAN": [6.2, 6.6, 8.4], "LAK": [5.9, 6.2, 7.9], "HSE06": [5.3, 5.5, 7.0]}}, {"nucleus": "⁶⁹Ga of atom 11", "neighbours": "O at 1.84, 1.90, 1.93, 1.93 and 2.18 Å; nearest metal Ga at 2.86 Å", "from_the_defect_Å": 3.8, "in_the_perfect_film": "O at 1.82, 1.85, 1.85 and 1.88 Å; nearest metal Zn at 2.92 Å", "moved_from_there_Å": 0.2, "spin_in_s,_p_and_d": {"r²SCAN": "0.001 0.002 0.001", "LAK": "0.001 0.002 0.001", "HSE06": "0.001 0.003 0.001"}, "isotropic_coupling_MHz": {"r²SCAN": 25.8, "LAK": 23.2, "HSE06": 26.6}, "principal_values_MHz": {"r²SCAN": [23.3, 23.4, 30.7], "LAK": [20.6, 20.8, 28.3], "HSE06": [23.9, 24.1, 31.6]}}], "ESR_pattern's_standard_deviation_mT": {"whole": {"r²SCAN": 80.8, "LAK": 83.9, "HSE06": 84.4}, "without_the_nucleus_that_adds_most": {"r²SCAN": 1.2, "LAK": 1.1, "HSE06": 1.2}}, "run_times": ["r²SCAN single point with spin, and hyperfine couplings, in VASP (149 atoms): 1,129 s on 16 vCPUs (Intel Xeon).", "LAK single point with spin, and hyperfine couplings, in VASP (149 atoms): 1,020 s on 16 vCPUs (Intel Xeon).", "HSE06 single point with spin, and hyperfine couplings, in VASP (149 atoms): 3,177 s on 32 vCPUs (Intel Xeon)."]}